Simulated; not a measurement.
{"formula": "YNi2SbO6", "space_group": "R3", "property": "lattice thermal conductivity", "of": {"temperature_K": 300}, "method": {"name": "the phonons' Boltzmann equation with three-phonon, four-phonon and isotope scattering but none by spins, and wave-like tunnelling between branches, on forces from r²SCAN+U", "program": "The DFT code, phono3py 4.13 and FourPhonon 1.3, with our own scripts for the force constants", "known_error": "In our test of r²SCAN near 300 K on 44 crystals that are bonded in three dimensions, it lay typically 13% above single crystals' measured values and 50% above polycrystals', and one in ten was off by a factor of 2. None of those was a metal or a magnet, or held hydrogen."}, "notes": ["The crystal is taken as perfectly ordered, and any mixing of its elements on one kind of site, as in a solid solution, would usually lower the conductivity, and greatly if their masses differ widely.", "The conductivity is a mean over directions, for the perfect lattice as it is at 0 K, whether or not that survives to this temperature.", "The force constants were fitted to the forces in 142 randomly displaced supercells, with Born charges found by perturbation theory with PBEsol+U, on the crystal as relaxed in that, with a U of 6.2 eV on Ni.", "The forces are those of the ferrimagnetic state that was calculated, at 0 K. Heat that the spins carry is left out, and so is their scattering of phonons. That scattering would lower the lattice's part, above all where the spins are disordered. In our test at 300 K, MnF₂, MnO and MnTe, and NiO and Fe₂O₃ with a U, came out at 0.7 to 1.4 times their measured conductivities, but Cr₂O₃ at 3.4 times.", "The strongest bonds set the cubic forces' share, which says little of a loosely held atom.", "The carriers' medians are weighted by the heat that each mode carries, and that of the free path needn't be the product of the other two. These medians follow whichever modes still carry the heat, so more scattering can raise them.", "Branches are counted from the lowest at each wavevector.", "The phonons' mesh has 1,089 wavevectors, and a listed mode's share of the heat is that of all its equivalent wavevectors together. The modes nearest Γ also stand for the longer waves that the mesh misses, so their shares, and those of the lowest frequencies, depend on the mesh.", "Tunnelling between branches is in the conductivity, and is left out of the shares of the heat and of the medians.", "An element's sites are numbered in the order in which the structure lists them.", "The heat capacity and the diffusivity too are the vibrations' alone.", "Wavevectors q are in the reciprocal axes of the conventional cell.", "The values leave out spin–orbit coupling.", "The remaining notes are on the crystal's structure and ground state.", "In our tests on oxides of divalent Mn or Ni, the gap in r²SCAN with a U was mostly too narrow, by up to 1.8 eV.", "r²SCAN+U can choose the wrong magnetic order, or give one to a crystal that really has none."], "values": {"conductivity_W_per_m_K": 9.0, "conductivity_by_axis_W_per_m_K": {"a": 8.9, "b": 8.9, "c": 9.1}, "isotopically_pure_conductivity_W_per_m_K": 9.0, "conductivity_in_100_nm_grains_W_per_m_K": 5.0, "conductivity_by_axis_within_one_100_nm_grain_W_per_m_K": {"a": 5.0, "b": 5.0, "c": 4.9}, "frequency_below_which_heat_is_carried_in_100_nm_grains_cm-1": {"50%": 85, "90%": 179}, "percent_of_heat_by_the_lowest_three_branches_in_100_nm_grains": 82, "lattice_thermal_diffusivity_mm2_per_s": 3.2, "isochoric_heat_capacity_MJ_per_m3_K": 2.77, "heat_carriers": {"median_free_path_nm": 72, "median_speed_km_per_s": 3.3, "median_lifetime_ps": 17, "percent_of_heat_capacity_that_carries_half_the_heat": 0.53}, "frequency_below_which_heat_is_carried_cm-1": {"50%": 66, "90%": 135}, "percent_of_heat_by_frequency_cm-1": {"0 to 40": 22, "40 to 60": 23, "60 to 80": 20, "80 to 100": 15, "100 to 120": 7, "120 to 140": 4, "140 to 160": 2, "160 to 180": 2, "180 to 200": 1, "over 200": 4}, "percent_of_heat_by_branch": {"1": 30, "2": 29, "3": 30, "4": 2, "5": 2, "6": 1, "7 to 30": 5}, "modes_that_carry_the_most_heat": [{"branch": 3, "at": "q = (1/11, 0, 0)", "equivalent_wavevectors": 6, "frequency_cm-1": 45, "speed_km_per_s": 6.7, "lifetime_ps": 50, "percent_of_heat": 8.3}, {"branch": 1, "at": "q = (1/11, 0, 0)", "equivalent_wavevectors": 6, "frequency_cm-1": 22, "speed_km_per_s": 3.2, "lifetime_ps": 98, "percent_of_heat": 3.8}, {"branch": 3, "at": "q = (0, 0, 1/3)", "equivalent_wavevectors": 2, "frequency_cm-1": 48, "speed_km_per_s": 6.0, "lifetime_ps": 57, "percent_of_heat": 3.5}, {"branch": 2, "at": "q = (1/11, 0, 0)", "equivalent_wavevectors": 6, "frequency_cm-1": 26, "speed_km_per_s": 3.9, "lifetime_ps": 61, "percent_of_heat": 3.4}, {"branch": 1, "at": "q = (1/11, 0, 1/3)", "equivalent_wavevectors": 6, "frequency_cm-1": 34, "speed_km_per_s": 3.3, "lifetime_ps": 81, "percent_of_heat": 3.3}, {"branch": 2, "at": "q = (0, 1/11, 1/3)", "equivalent_wavevectors": 6, "frequency_cm-1": 37, "speed_km_per_s": 3.7, "lifetime_ps": 60, "percent_of_heat": 3.1}, {"branch": 3, "at": "q = (1/11, 0, 1/3)", "equivalent_wavevectors": 6, "frequency_cm-1": 66, "speed_km_per_s": 6.3, "lifetime_ps": 21, "percent_of_heat": 3.0}, {"branch": 3, "at": "q = (1/11, 1/11, 0)", "equivalent_wavevectors": 6, "frequency_cm-1": 77, "speed_km_per_s": 6.4, "lifetime_ps": 20, "percent_of_heat": 2.4}], "heat_capacity_weighted_anharmonic_linewidth_percent_of_frequency": 1.6, "cubic_forces_at_classical_thermal_displacements_percent_of_harmonic": 14, "four_phonon_percent_of_heat_carrying_phonons_scattering": 3, "tunnelling_percent_of_conductivity": 3}, "structure": {"cell": {"a": 5.279, "c": 14.329}, "sites": [["Y", "3a", 0, 0, 0], ["Ni", "3a", 0, 0, 0.2065], ["Ni", "3a", 0, 0, 0.7131], ["Sb", "3a", 0, 0, 0.5122], ["O", "9b", 0.0075, 0.3516, 0.7807], ["O", "9b", 0.0625, 0.6958, 0.2723]], "relaxed_in": "r²SCAN+U (U = 2.4 eV on Ni)", "starting_structure": "a calculated one from the Alexandria database"}, "ground_state": {"method": "r²SCAN+U", "program": "dft", "energy_above_hull_meV_per_atom": 39, "magnetic_order": "ferrimagnetic"}, "notes_on_the_results": {"notes": ["The conductivity would be 3% higher without four-phonon scattering, and unchanged in the relaxation-time approximation.", "Our own correction for the longest sound waves, which phono3py's mesh samples poorly, gives 15% of the conductivity.", "The grains' walls are taken to scatter every phonon. The conductivity in grains includes 0.24 W/(m K) of tunnelling, which was calculated again with the walls' scattering added to the modes' widths. The values by axis within one grain include tunnelling.", "By the fitted force constants, the lowest optical mode at Γ is 160 cm⁻¹, moving the atoms mostly along c, with 43% of its kinetic energy on Y, 40% on Ni (26% on Ni2 and 14% on Ni1) and 13% on Sb; and the lowest mode of the waves that double the cell, at q = (1/2, 0, 1/2), is 97 cm⁻¹, with 29% of its kinetic energy on O (20% on O2), 24% on Y, 24% on Sb and 23% on Ni (12% on Ni2 and 11% on Ni1). A mode can be low because its atoms are heavy, so these shares needn't show which atom is held most loosely.", "A separate calculation of its harmonic spectrum, by frozen waves, found no imaginary mode at its own wavevectors.", "The remaining notes are on the crystal's structure and ground state.", "Its opposed Ni moments are equal, as in an antiferromagnet, and it counts as ferrimagnetic only because no symmetry relates their sites."]}, "run_times": {"this_property": ["Drawing of randomly displaced supercells: 1 s on 4 vCPUs (AMD EPYC).", "r²SCAN+U single point, 110 runs (spin-polarised): from 7 s (40 atoms, 9 k-points) to 23 s (50 atoms, 12 k-points) on 16 vCPUs (AMD EPYC), summing to 26 min.", "r²SCAN+U single point, 36 runs (30 atoms, spin-polarised): from 15 s (9 k-points) to 31 s (12 k-points) on 4 vCPUs (AMD EPYC), summing to 13 min.", "PBEsol+U single point, 2 runs (10 atoms, spin-polarised): 11 s (98 k-points) and 17 s (7×7×7 k-mesh) on 4 vCPUs (AMD EPYC).", "PBEsol+U relaxation (10 atoms, 98 k-points, spin-polarised, 5 steps): 15 s on 4 vCPUs (AMD EPYC).", "PBEsol+U single point with band energies (10 atoms, 7×7×7 k-mesh, bands at 92 k-points, spin-polarised): 12 s on 16 vCPUs (AMD EPYC).", "PBEsol+U single point with band energies (10 atoms, 7×7×7 k-mesh, bands at 33 k-points, spin-polarised): 27 s on 4 vCPUs (AMD EPYC).", "PBEsol+U DFPT permittivity and Born charges with their ground state (10 atoms, 5×5×5 k-mesh, further k-points of its own for the field's response, spin-polarised): 23 s on 16 vCPUs (AMD EPYC).", "phono3py and FourPhonon, phonon Boltzmann transport with three-phonon scattering and randomly sampled four-phonon processes, after a fit of force constants to given forces (10 atoms, 1,089 three-phonon q-points): 5.5 min on 16 vCPUs (AMD EPYC).", "Together these used 9.6 vCPU-hours."]}}